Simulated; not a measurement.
{"formula": "Ca2PdSnO6", "space_group": "P2_1/c", "property": "band gap under pressure", "method": {"name": "r²SCAN, from cells of slightly less and more volume with the shape and atoms relaxed, at 0 K", "program": "dft", "known_error": "In our tests of r²SCAN on nine mostly stiff crystals without moments, the gap's dE/d ln V was on average 1.0 eV from the measured one and its dE/dP 7 meV per GPa, though a soft crystal's error per GPa can be many times that."}, "notes": ["The slopes leave out spin–orbit coupling, which can change them.", "The remaining notes are on the crystal's structure and ground state.", "The gap of an oxide of Zn, Cd, In or tetravalent Sn in r²SCAN is often half the real one."], "values": {"gap_slope_with_pressure_meV_per_GPa": 19.9, "gap_slope_with_log_volume_eV": -3.33, "least_direct_gap_slope_with_log_volume_eV": -3.33, "hydrostatic_bulk_modulus_GPa": 168}, "structure": {"cell": {"a": 5.449, "b": 5.621, "c": 9.441, "beta": 124.65}, "sites": [["Ca", "4e", 0.2328, 0.0581, 0.749], ["Pd", "2a", 0, 0, 0], ["Sn", "2d", 0.5, 0, 0.5], ["O", "4e", 0.1408, 0.2035, 0.4462], ["O", "4e", 0.2443, 0.7001, 0.4455], ["O", "4e", 0.3508, 0.0365, 0.2466]], "relaxed_in": "r²SCAN", "starting_structure": "a calculated one from the Alexandria database"}, "ground_state": {"method": "r²SCAN", "program": "dft", "energy_above_hull_meV_per_atom": 35, "band_gap_eV": 1.35, "band_gap_with_spin_orbit_eV": 1.31, "magnetic_order": "none"}, "notes_on_the_results": {"notes": ["With 2% less and more volume (steps of 0.02 in ln V), and the shape and atoms relaxed, the pressure changes by +3.50 and −3.20 GPa, which is a bulk modulus of 168 GPa. Each 1% of volume changes a by 0.36%, b by 0.29% and c by 0.36%, and the angles too.", "The r²SCAN gap changes by +68 meV when squeezed and by −66 meV when stretched, so dE/d ln V is −3.33 eV and dE/dP is 19.9 meV per GPa.", "The gap stays direct, so the least direct gap has nearly the same slope."]}, "run_times": {"this_property": ["r²SCAN relaxation in a fixed cell, 7 runs (20 atoms, 160 k-points): from 13 s (2 steps) to 24 s (4 steps) on 16 vCPUs, summing to 1.9 min.", "r²SCAN single point with band energies, 3 runs (20 atoms, 36 k-points): from 11 s (bands at 46 k-points) to 12 s (bands at 66 k-points) on 16 vCPUs (Intel Xeon), summing to 34 s.", "Together these used 40 vCPU-minutes."]}}